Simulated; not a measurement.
{"formula": "C12H12BiCl3N2", "space_group": "P-1", "property": "orbital make-up of the electronic states", "method": {"name": "r²SCAN+rVV10, with Löwdin's projections of the states", "program": "our DFT code", "known_error": "In our tests on 61 crystals, our DFT code and VASP agreed within 0.05 eV on a centre and 1 point on a share nine times in ten, but another choice of orbitals often changes a share by 10 to 60% of itself, and typically moves a centre by 0.1 eV, or by 0.3 for an early metal's d and 0.7 for a metal's p."}, "notes": ["Our DFT code projects the states on free atoms' orbitals, made orthogonal by Löwdin's method, and our own script averages over energy, so counts and shares are approximate.", "A shell's centre is the mean energy of the middle 80% of its filled states, over all its element's atoms, and its marks are the means around their 10% and 90% points. Its count includes its share of the bonds, so a formally empty shell has one too.", "What a shell has below the lowest energy that is counted, as in the 2s bands of N, O and F, is left out, so its count can be short.", "Energies are from the valence-band top, and states are counted down to −12 eV, or −17 for Bi 6s. A shell may have gaps between its marks, so its centre is a mean and needn't be a level. Weight in a distant band can pull a mark far out, and the centre too.", "The shares of the highest filled and the lowest empty state are means over any states that are degenerate with them. Those within 0.3 eV can differ, since a flatter band nearby can outweigh that state.", "The rest of the states lies in shells that aren't named, such as most elements' outer s, or in no orbital, as between the atoms.", "These states are calculated without spin–orbit coupling, which would split Bi 6p.", "The remaining notes are on the crystal's structure and ground state.", "Without spin–orbit coupling, the gap in r²SCAN+rVV10 of a compound of Pb, Bi or Po can be far wider than the real one, as it is in PbTe and Bi₂Te₃.", "With spin–orbit coupling a gap in r²SCAN+rVV10 is usually too narrow, so it needn't be nearer the real one than the gap without."], "values": {"filled_shells": {"N 2p": {"electrons_per_atom": 3.6, "centre_eV": -4.34, "lower_mark_eV": -9.9, "upper_mark_eV": -1.0}, "H 1s": {"electrons_per_atom": 0.7, "centre_eV": -5.35, "lower_mark_eV": -9.8, "upper_mark_eV": -2.4}, "C 2p": {"electrons_per_atom": 2.9, "centre_eV": -4.64, "lower_mark_eV": -9.3, "upper_mark_eV": -1.1}, "Bi 6s": {"electrons_per_atom": 2.0, "centre_eV": -8.63, "lower_mark_eV": -12.6, "upper_mark_eV": -0.8}, "Bi 6p": {"electrons_per_atom": 1.5, "centre_eV": -3.07, "lower_mark_eV": -5.0, "upper_mark_eV": -2.2}, "Cl 3p": {"electrons_per_atom": 5.5, "centre_eV": -1.57, "lower_mark_eV": -3.1, "upper_mark_eV": -0.7}}, "shares_within_0.3_eV_of_the_valence_band_top_percent": {"Cl 3p": 50, "N 2p": 19, "Bi 6s": 14, "C 2p": 8, "H 1s": 2, "Bi 6p": 1, "the rest": 6}, "shares_within_0.3_eV_of_the_conduction_band_bottom_percent": {"C 2p": 64, "N 2p": 20, "Bi 6p": 6, "Cl 3p": 3, "H 1s": 2, "the rest": 5}, "shares_of_the_highest_filled_state_percent": {"Cl 3p": 50, "N 2p": 18, "Bi 6s": 14, "C 2p": 9, "H 1s": 2, "Bi 6p": 1, "the rest": 5}, "shares_of_the_lowest_empty_state_percent": {"C 2p": 59, "N 2p": 19, "Bi 6p": 9, "Cl 3p": 5, "H 1s": 3, "the rest": 5}}, "structure": {"cell": {"a": 8.759, "b": 9.207, "c": 10.373, "alpha": 67.97, "beta": 71.17, "gamma": 75.25}, "sites": [["N", "2i", 0.1128, 0.1392, 0.2035], ["N", "2i", 0.2571, 0.2291, 0.7436], ["H", "2i", 0.0384, 0.3182, 0.0334], ["H", "2i", 0.099, 0.4305, 0.6679], ["H", "2i", 0.216, 0.5014, 0.0152], ["H", "2i", 0.199, 0.9749, 0.3743], ["H", "2i", 0.2845, 0.6164, 0.6258], ["H", "2i", 0.2834, 0.5209, 0.3575], ["H", "2i", 0.3868, 0.1384, 0.3657], ["H", "2i", 0.3695, 0.7887, 0.223], ["H", "2i", 0.4173, 0.5516, 0.0974], ["H", "2i", 0.4298, 0.0407, 0.8146], ["H", "2i", 0.4308, 0.3522, 0.406], ["H", "2i", 0.4422, 0.6217, 0.8504], ["C", "2i", 0.1172, 0.284, 0.1054], ["C", "2i", 0.2171, 0.3848, 0.0953], ["C", "2i", 0.2081, 0.0912, 0.2945], ["C", "2i", 0.2171, 0.3868, 0.6925], ["C", "2i", 0.3187, 0.3351, 0.1885], ["C", "2i", 0.3122, 0.1844, 0.2896], ["C", "2i", 0.3218, 0.4897, 0.6683], ["C", "2i", 0.4028, 0.169, 0.7733], ["C", "2i", 0.4089, 0.4653, 0.3233], ["C", "2i", 0.4324, 0.4372, 0.1803], ["C", "2i", 0.4747, 0.4288, 0.6973], ["C", "2i", 0.4862, 0.7357, 0.2481], ["Bi", "2i", 0.0706, 0.0444, 0.7756], ["Cl", "2i", 0.0321, 0.7439, 0.4371], ["Cl", "2i", 0.182, 0.823, 0.0209], ["Cl", "2i", 0.3051, 0.9013, 0.6223]], "relaxed_in": "r²SCAN+rVV10", "starting_structure": "a measured one from the Crystallography Open Database"}, "ground_state": {"method": "r²SCAN+rVV10", "program": "our DFT code", "energy_above_hull_meV_per_atom": 177, "magnetic_order": "none"}, "run_times": {"this_property": ["Our DFT code, r²SCAN+rVV10 single point with density of states (60 atoms, 3×3×3 k-mesh, 294-point k-mesh for the density of states): 3.9 min on 16 vCPUs (AMD EPYC)."]}}